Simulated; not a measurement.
{"material": "Sm on CdS(0001)", "family": "semiconductors under one contact", "design": {"semiconductor": "CdS", "face": "(0001)", "contact": "Sm"}, "name": "Sm on CdS(0001)", "semiconductor": "CdS", "semiconductor_face": "(0001)", "contact": "Sm", "contact_structure": "double hcp", "contact_space_group": "P6_3/mmc", "spin": "none, so any magnetic order is left out", "terminating_element": null, "segregated_element": null, "method": "Periodic cells of alternating semiconductor and contact, each with two interfaces and its own orientation of the contact, which takes the strain. The learned potential PET-MAD chose each cell's endings and arrangement. Our DFT code then relaxed all but the semiconductor's middle in r²SCAN (PAW, 480 eV). A barrier joins r²SCAN's Fermi level to the bulk's HSE06 band edges through the electrostatic potential in that middle, with spin–orbit coupling in the valence edge. It is the named face's, and the interface energy is the mean of that face's and the opposite one's. The interface energy is against the bulk semiconductor and the strained contact, whose strain energy is the learned potential's, at the chemical potentials given, which are in the middle of any range that is left free, and against the pure element for any added atoms. That with no reservoir has each cell at the potentials that favour it least, of those that the two crystals allow. A relaxation has settled once its forces are under 0.12 eV/Å and the next step promises under 0.03 eV, or once they are under 0.35 eV/Å and two steps have gained under 0.03 eV.", "check_against_measurements": {"summary": "The calculated electron barriers were compared with 84 published values, for cleanly laid metals and a few silicides on 16 semiconductors, and their difference between two semiconductors under one contact was 0.42 eV off (root mean square), or 0.38 eV without two partly finished cases. Diamond, SiC, GaN and ZnO were then set aside, as their barriers had been 0.6 to 1.2 eV off in separate checks of changing the contact, and on the other eleven it was 0.30 eV off, against 0.58 eV for predicting none, with barriers that were 0.16 eV too low on average, and nearly 0.4 eV on ZnS, ZnTe and CdTe. The difference between two contacts on one III–V crystal was worse than predicting none, and so was that between two nitrides or other such compounds on Si or Ge. On Ge, counting a later comparison, six of the seven contacts that were calculated under 0.35 eV measure 0.49 to 0.60. The ordered alloys, InAs, GaSb, AlSb, AlP, BP, BAs, BeTe, CdSe, the polar faces of CdS, compound contacts on any of these but Si and Ge, hole barriers, interface energies and the effect of changing the face are unchecked.", "properties": {"electron barrier": {"bar": "missed, with an error in a change of 0.42 eV, against a bar of 0.40 and 1.50 for predicting no change, once two partly finished cases are counted", "least_change_taken_as_resolved": "0.45 eV"}}, "failed": {"a barrier's change between two contacts on one III–V crystal": "an error in a change of 0.22 eV, against a bar of 0.40 and 0.17 for predicting no change", "a barrier's change between two nitrides or other such compounds on Si or Ge": "an error in a change of 0.36 eV, against a bar of 0.40 and 0.26 for predicting no change"}}, "known_limit": "Where our DFT code holds a lanthanide's 4f shell in the core, it uses pslibrary's PAW files with an added f projector. That projector was set by agreement with VASP, so a repeat in VASP isn't wholly independent.", "notes": ["on this polar face the barrier is rough, as the potential's slope in the semiconductor's middle is followed in a straight line to the face", "the 4f electrons of Sm are held in the core, as for a trivalent atom", "every interface is clean and at 0 K; the search lets the outer 3 to 4 Å of each crystal mix, which for a reactive metal can take up most or all of the contact, as that may be only 11 Å thick", "the search is short and can miss the lowest arrangement, and the barriers have no image lowering or band bending", "the k-mesh is shifted to leave out the zone's centre, so states at a band's very edge aren't sampled; a negative barrier means that the Fermi level lies in the band, and its size is rough", "VASP supplied the band edges' small steps from the k-mesh to the true extrema, and the spin–orbit shift", "the learned potential was given Y in place of Sm", "the search could add or remove outer atoms, so the element that meets the contact needn't be the one that usually ends this face"], "caution": "Some of these results are doubtful; see the notes after them.", "electron_barrier_eV": -0.17, "hole_barrier_eV": 2.33, "hse06_band_gap_eV": 2.16, "interface_energy_J_per_m2": -3.96, "interface_energy_with_no_reservoir_J_per_m2": -3.3, "values_are": "means over the cells", "cells_without_a_result": 0, "barrier_standard_error_eV": 0.23, "barrier_standard_error_is": "from these cells' scatter", "chemical_potentials_against_the_elements_eV": {"Cd": -0.81, "S": -0.81, "Sm": 0.0}, "cells": [{"contact_face": "(0001)", "contact_strains_percent": [-1.1, -1.1], "area_angstrom2": 45.2, "formula": "Cd21S26Sm18", "electron_barrier_eV": 0.07, "hole_barrier_eV": 2.1, "interface_energy_J_per_m2": -4.08, "rough_electron_barrier_at_the_opposite_face_eV": 0.05, "depth_of_the_deepest_atom_whose_bonding_differs_from_the_bulks_angstrom": 4.2, "k_mesh": [4, 4, 1], "largest_force_eV_per_angstrom": 0.114, "relaxation_settled": true, "thickest_mixed_layer_angstrom": 4.8, "contact_atoms": 18, "contact_atoms_over_3.6_angstrom_from_the_semiconductors": 4, "structure_from_the_learned_potential": {"lattice_angstrom": [[0.0, 7.223, 0.0], [-6.256, -3.612, 0.0], [-1.33, 1.879, 38.688]], "species": ["Sm", "Sm", "Sm", "Sm", "S", "S", "S", "Sm", "Sm", "Sm", "S", "Cd", "Cd", "Cd", "S", "S", "S", "Cd", "Cd", "Cd", "S", "S", "S", "Cd", "Cd", "Cd", "S", "S", "S", "Cd", "Cd", "Cd", "S", "S", "S", "Cd", "Cd", "Cd", "S", "S", "S", "Cd", "Cd", "Cd", "Cd", "Cd", "S", "Sm", "S", "S", "S", "Sm", "Sm", "Cd", "S", "S", "S", "Sm", "Sm", "Sm", "Sm", "Sm", "Sm", "Sm", "Sm"], "cartesian_positions_angstrom": [[-1.024, 1.797, -17.31], [-1.039, 5.525, -17.025], [-4.29, 0.085, -16.784], [-3.862, 3.474, -16.171], [-0.122, 0.194, -15.281], [-0.458, 3.438, -15.258], [-2.974, -1.429, -15.03], [-2.412, 1.02, -13.883], [-5.973, 1.755, -13.595], [-5.137, -1.747, -13.493], [-3.76, 3.194, -13.107], [-1.131, 3.269, -11.454], [-0.928, 0.039, -11.312], [-4.104, 0.17, -11.257], [-2.088, 3.595, -9.027], [-0.019, -0.002, -8.903], [-4.168, -0.005, -8.75], [-4.154, 2.451, -8.052], [-2.051, 5.947, -8.03], [-0.07, 2.398, -8.025], [-6.256, -1.204, -5.5], [-2.085, 6.019, -5.5], [-4.17, 2.408, -5.5], [-4.17, 0.0, -4.666], [0.0, 0.0, -4.666], [-2.085, 3.612, -4.666], [-4.17, 0.0, -2.112], [0.0, 0.0, -2.112], [-2.085, 3.612, -2.112], [-6.256, -1.204, -1.277], [-2.085, 6.019, -1.277], [-4.17, 2.408, -1.277], [-6.256, -1.204, 1.277], [-2.085, 6.019, 1.277], [-4.17, 2.408, 1.277], [-4.17, 0.0, 2.112], [0.0, 0.0, 2.112], [-2.085, 3.612, 2.112], [-4.17, 0.0, 4.666], [0.0, 0.0, 4.666], [-2.085, 3.612, 4.666], [-6.256, -1.204, 5.5], [-2.085, 6.019, 5.5], [-4.17, 2.408, 5.5], [-3.756, 2.96, 8.265], [-4.968, -0.985, 8.008], [-2.499, -1.718, 7.918], [-0.495, 4.764, 9.395], [-2.484, 3.42, 10.635], [-4.986, -0.303, 10.913], [-0.602, 6.734, 11.105], [-0.795, 1.99, 12.155], [-2.932, -1.566, 12.245], [-5.274, 1.954, 13.188], [-5.05, -1.728, 14.02], [-1.824, 3.836, 14.024], [-1.996, 0.257, 14.049], [-4.071, 0.175, 15.766], [-3.982, 3.76, 15.772], [-0.874, 1.981, 15.893], [-0.901, 5.641, 15.882], [-2.947, -1.6, 18.6], [0.167, 0.237, 18.957], [-3.011, 1.947, 18.565], [0.128, 3.793, 18.867]]}, "structure_relaxed_in_r2scan": {"lattice_angstrom": [[0.0, 7.223, 0.0], [-6.256, -3.612, 0.0], [-1.194, 1.969, 39.153]], "species": ["Sm", "Sm", "Sm", "Sm", "S", "S", "S", "Sm", "Sm", "Sm", "S", "Cd", "Cd", "Cd", "S", "S", "S", "Cd", "Cd", "Cd", "S", "S", "S", "Cd", "Cd", "Cd", "S", "S", "S", "Cd", "Cd", "Cd", "S", "S", "S", "Cd", "Cd", "Cd", "S", "S", "S", "Cd", "Cd", "Cd", "Cd", "Cd", "S", "Sm", "S", "S", "S", "Sm", "Sm", "Cd", "S", "S", "S", "Sm", "Sm", "Sm", "Sm", "Sm", "Sm", "Sm", "Sm"], "cartesian_positions_angstrom": [[-0.923, 1.673, -17.488], [-0.913, 5.411, -17.234], [-4.174, -0.077, -17.089], [-3.846, 3.454, -16.783], [0.02, 0.038, -15.407], [-0.416, 3.283, -15.342], [-2.885, -1.598, -15.118], [-2.326, 0.991, -14.017], [-6.011, 1.636, -13.629], [-5.042, -1.895, -13.549], [-3.775, 2.962, -12.736], [-1.171, 3.205, -11.425], [-0.95, 0.025, -11.332], [-3.997, 0.133, -11.358], [-2.079, 3.623, -8.991], [-0.02, 0.026, -8.918], [-4.175, 0.029, -8.81], [-4.157, 2.461, -8.068], [-2.069, 6.004, -8.041], [-0.044, 2.429, -8.031], [-6.256, -1.204, -5.5], [-2.085, 6.019, -5.5], [-4.17, 2.408, -5.5], [-4.17, 0.0, -4.666], [0.0, 0.0, -4.666], [-2.085, 3.612, -4.666], [-4.17, 0.0, -2.112], [0.0, 0.0, -2.112], [-2.085, 3.612, -2.112], [-6.256, -1.204, -1.277], [-2.085, 6.019, -1.277], [-4.17, 2.408, -1.277], [-6.256, -1.204, 1.277], [-2.085, 6.019, 1.277], [-4.17, 2.408, 1.277], [-4.17, 0.0, 2.112], [0.0, 0.0, 2.112], [-2.085, 3.612, 2.112], [-4.17, 0.0, 4.666], [0.0, 0.0, 4.666], [-2.085, 3.612, 4.666], [-6.256, -1.204, 5.5], [-2.085, 6.019, 5.5], [-4.17, 2.408, 5.5], [-3.63, 3.01, 8.244], [-5.044, -1.316, 8.045], [-2.458, -1.6, 7.914], [-0.377, 4.778, 9.323], [-2.408, 3.405, 10.579], [-4.902, -0.522, 10.716], [-0.393, 6.648, 11.188], [-0.737, 1.968, 12.2], [-2.852, -1.612, 12.352], [-5.192, 2.072, 13.341], [-4.992, -1.69, 14.102], [-1.767, 3.798, 14.116], [-1.893, 0.244, 14.143], [-3.999, 0.204, 15.972], [-3.924, 3.813, 16.004], [-0.811, 1.965, 16.107], [-0.85, 5.617, 16.073], [-2.902, -1.665, 18.911], [0.231, 0.15, 19.15], [-3.024, 1.892, 18.868], [0.202, 3.635, 19.066]]}}, {"contact_face": "(0001)", "contact_strains_percent": [0.7, 0.7], "area_angstrom2": 105.4, "formula": "Cd49S59Sm60", "electron_barrier_eV": -0.4, "hole_barrier_eV": 2.57, "interface_energy_J_per_m2": -3.85, "rough_electron_barrier_at_the_opposite_face_eV": 0.08, "depth_of_the_deepest_atom_whose_bonding_differs_from_the_bulks_angstrom": 6.8, "k_mesh": [4, 4, 1], "largest_force_eV_per_angstrom": 0.077, "relaxation_settled": true, "thickest_mixed_layer_angstrom": 4.6, "contact_atoms": 60, "contact_atoms_over_3.6_angstrom_from_the_semiconductors": 27, "structure_from_the_learned_potential": {"lattice_angstrom": [[-2.085, 10.835, 0.0], [-8.341, -7.223, 0.0], [-2.326, -2.368, 42.676]], "species": ["Sm", "Sm", "Sm", "Sm", "Sm", "Sm", "Sm", "Sm", "Sm", "S", "S", "S", "S", "S", "S", "S", "Sm", "Sm", "Sm", "Sm", "Sm", "Sm", "Sm", "Sm", "S", "S", "Cd", "Cd", "Cd", "Cd", "Cd", "Cd", "Cd", "Sm", "S", "S", "S", "S", "S", "S", "S", "Cd", "Cd", "Cd", "Cd", "Cd", "Cd", "Cd", "S", "S", "S", "S", "S", "S", "S", "Cd", "Cd", "Cd", "Cd", "Cd", "Cd", "Cd", "S", "S", "S", "S", "S", "S", "S", "Cd", "Cd", "Cd", "Cd", "Cd", "Cd", "Cd", "S", "S", "S", "S", "S", "S", "S", "Cd", "Cd", "Cd", "Cd", "Cd", "Cd", "Cd", "S", "S", "S", "S", "S", "S", "S", "Cd", "Cd", "Cd", "Cd", "Cd", "Cd", "Cd", "Cd", "Cd", "Cd", "Cd", "Cd", "Cd", "Cd", "S", "S", "S", "S", "S", "S", "Sm", "Sm", "Sm", "Sm", "Sm", "Sm", "S", "S", "S", "S", "S", "S", "S", "S", "S", "Sm", "Sm", "Sm", "Sm", "Sm", "Sm", "Sm", "Sm", "Sm", "Sm", "Sm", "Sm", "Sm", "Sm", "Sm", "Sm", "Sm", "Sm", "Sm", "Sm", "Sm", "Sm", "Sm", "Sm", "Sm", "Sm", "Sm", "Sm", "Sm", "Sm", "Sm", "Sm", "Sm", "Sm", "Sm", "Sm"], "cartesian_positions_angstrom": [[-2.05, -1.433, -17.45], [-5.132, -3.756, -17.113], [-2.842, 2.176, -17.1], [-7.757, -6.113, -17.062], [-3.637, 5.859, -17.032], [-9.188, 1.069, -16.957], [-6.349, 3.392, -16.808], [-8.588, -2.569, -16.861], [-5.52, -0.216, -16.714], [-3.056, 0.053, -15.423], [-5.697, 5.618, -15.3], [-7.875, -0.548, -15.245], [-8.621, 3.126, -15.232], [-2.989, 7.84, -15.276], [-7.139, -4.111, -15.187], [-2.62, 3.953, -15.029], [-3.445, -2.478, -14.584], [-0.722, -0.541, -14.015], [-7.718, 5.143, -13.588], [-6.408, -2.026, -13.53], [-4.2, 1.68, -13.572], [-0.768, 2.9, -13.33], [-7.789, 1.379, -13.392], [-3.81, 5.707, -13.222], [-6.306, 7.166, -12.309], [-2.091, 0.896, -12.073], [-8.952, -1.488, -11.769], [-2.234, 8.108, -11.876], [-5.956, 3.318, -11.547], [-9.414, 3.721, -11.404], [-5.934, 0.188, -11.224], [-7.028, -3.999, -11.093], [-2.952, 3.758, -11.067], [-3.043, -1.552, -11.055], [-4.186, 7.367, -9.158], [-8.324, -0.014, -9.086], [-4.194, -0.096, -9.006], [-6.233, 3.606, -8.923], [-10.391, 3.577, -8.944], [-6.235, -3.663, -8.725], [-2.121, 3.622, -8.683], [-2.075, 6.128, -8.079], [-6.14, 6.01, -8.074], [-8.306, 2.352, -8.06], [-4.225, 2.339, -8.027], [-8.355, -4.898, -8.013], [-6.374, -1.239, -8.017], [-1.982, -1.219, -7.946], [-8.341, -4.816, -5.5], [-2.085, 6.019, -5.5], [-6.256, -1.204, -5.5], [-8.341, 2.408, -5.5], [-2.085, -1.204, -5.5], [-4.17, 2.408, -5.5], [-6.256, 6.019, -5.5], [-6.256, -3.612, -4.666], [-8.341, 0.0, -4.666], [-4.17, 0.0, -4.666], [-6.256, 3.612, -4.666], [0.0, 0.0, -4.666], [-2.085, 3.612, -4.666], [-4.17, 7.223, -4.666], [-6.256, -3.612, -2.112], [-8.341, 0.0, -2.112], [-4.17, 0.0, -2.112], [-6.256, 3.612, -2.112], [0.0, 0.0, -2.112], [-2.085, 3.612, -2.112], [-4.17, 7.223, -2.112], [-8.341, -4.816, -1.277], [-2.085, 6.019, -1.277], [-6.256, -1.204, -1.277], [-8.341, 2.408, -1.277], [-2.085, -1.204, -1.277], [-4.17, 2.408, -1.277], [-6.256, 6.019, -1.277], [-8.341, -4.816, 1.277], [-2.085, 6.019, 1.277], [-6.256, -1.204, 1.277], [-8.341, 2.408, 1.277], [-2.085, -1.204, 1.277], [-4.17, 2.408, 1.277], [-6.256, 6.019, 1.277], [-6.256, -3.612, 2.112], [-8.341, 0.0, 2.112], [-4.17, 0.0, 2.112], [-6.256, 3.612, 2.112], [0.0, 0.0, 2.112], [-2.085, 3.612, 2.112], [-4.17, 7.223, 2.112], [-6.256, -3.612, 4.666], [-8.341, 0.0, 4.666], [-4.17, 0.0, 4.666], [-6.256, 3.612, 4.666], [0.0, 0.0, 4.666], [-2.085, 3.612, 4.666], [-4.17, 7.223, 4.666], [-8.341, -4.816, 5.5], [-2.085, 6.019, 5.5], [-6.256, -1.204, 5.5], [-8.341, 2.408, 5.5], [-2.085, -1.204, 5.5], [-4.17, 2.408, 5.5], [-6.256, 6.019, 5.5], [-6.183, 2.37, 7.449], [-4.464, 5.698, 7.496], [-8.051, 0.488, 7.801], [-5.514, -4.096, 8.403], [-4.027, 0.421, 7.891], [-1.382, 0.17, 7.92], [-3.497, 3.222, 8.267], [-5.91, -1.372, 8.179], [-8.446, -4.706, 8.336], [-1.542, 6.16, 8.358], [-9.789, 2.584, 8.725], [-4.57, 7.787, 9.019], [-6.652, 3.453, 9.657], [-1.359, 4.171, 10.22], [-9.119, 4.604, 10.283], [-2.343, 7.999, 10.412], [-4.231, -1.678, 10.422], [-5.386, 5.594, 10.584], [-4.728, 1.962, 10.769], [-3.196, 0.226, 12.147], [-9.448, -0.97, 12.103], [-3.79, 3.978, 12.171], [-8.647, -4.644, 12.114], [-10.09, 2.738, 12.234], [-4.558, 7.583, 12.261], [-5.983, -2.149, 12.308], [-7.345, 5.162, 12.39], [-6.663, 1.467, 12.446], [-8.064, -2.56, 13.878], [-2.45, 2.262, 13.887], [-8.771, 1.045, 13.94], [-5.234, -0.148, 13.995], [-1.758, -1.278, 13.988], [-5.916, 3.514, 14.036], [-3.156, 5.906, 14.004], [-4.548, -3.696, 14.048], [-7.339, -6.143, 14.039], [-10.097, 2.685, 16.94], [-4.535, 7.52, 16.934], [-9.401, -0.925, 16.901], [-7.318, 5.104, 16.961], [-3.834, 3.886, 16.886], [-8.726, -4.525, 16.898], [-6.636, 1.485, 16.959], [-3.15, 0.298, 16.894], [-5.95, -2.124, 16.956], [-1.744, -1.312, 19.827], [-4.54, -3.733, 19.835], [-3.123, 5.898, 19.822], [-7.326, -6.142, 19.847], [-5.935, 3.475, 19.818], [-2.461, 2.307, 19.844], [-8.702, 1.071, 19.862], [-5.245, -0.114, 19.844], [-8.019, -2.528, 19.861], [-1.113, 0.732, 22.747], [-3.82, -1.694, 22.652], [-2.456, 7.93, 22.791], [-6.652, -4.126, 22.733], [-5.159, 5.433, 22.635], [-1.72, 4.299, 22.826], [-8.037, 3.067, 22.78], [-4.552, 1.889, 22.768], [-7.34, -0.545, 22.885]]}, "structure_relaxed_in_r2scan": {"lattice_angstrom": [[-2.085, 10.835, 0.0], [-8.341, -7.223, 0.0], [-2.282, -2.303, 43.266]], "species": ["Sm", "Sm", "Sm", "Sm", "Sm", "Sm", "Sm", "Sm", "Sm", "S", "S", "S", "S", "S", "S", "S", "Sm", "Sm", "Sm", "Sm", "Sm", "Sm", "Sm", "Sm", "S", "S", "Cd", "Cd", "Cd", "Cd", "Cd", "Cd", "Cd", "Sm", "S", "S", "S", "S", "S", "S", "S", "Cd", "Cd", "Cd", "Cd", "Cd", "Cd", "Cd", "S", "S", "S", "S", "S", "S", "S", "Cd", "Cd", "Cd", "Cd", "Cd", "Cd", "Cd", "S", "S", "S", "S", "S", "S", "S", "Cd", "Cd", "Cd", "Cd", "Cd", "Cd", "Cd", "S", "S", "S", "S", "S", "S", "S", "Cd", "Cd", "Cd", "Cd", "Cd", "Cd", "Cd", "S", "S", "S", "S", "S", "S", "S", "Cd", "Cd", "Cd", "Cd", "Cd", "Cd", "Cd", "Cd", "Cd", "Cd", "Cd", "Cd", "Cd", "Cd", "S", "S", "S", "S", "S", "S", "Sm", "Sm", "Sm", "Sm", "Sm", "Sm", "S", "S", "S", "S", "S", "S", "S", "S", "S", "Sm", "Sm", "Sm", "Sm", "Sm", "Sm", "Sm", "Sm", "Sm", "Sm", "Sm", "Sm", "Sm", "Sm", "Sm", "Sm", "Sm", "Sm", "Sm", "Sm", "Sm", "Sm", "Sm", "Sm", "Sm", "Sm", "Sm", "Sm", "Sm", "Sm", "Sm", "Sm", "Sm", "Sm", "Sm", "Sm"], "cartesian_positions_angstrom": [[-2.077, -1.502, -17.81], [-5.132, -3.791, -17.39], [-2.845, 2.187, -17.503], [-7.747, -6.17, -17.377], [-3.624, 5.792, -17.368], [-9.188, 1.069, -17.287], [-6.346, 3.37, -17.109], [-8.602, -2.642, -17.119], [-5.503, -0.211, -16.863], [-2.891, 0.082, -15.682], [-5.647, 5.603, -15.502], [-7.906, -0.567, -15.465], [-8.599, 3.071, -15.432], [-3.01, 7.805, -15.55], [-7.147, -4.211, -15.393], [-2.598, 3.919, -15.294], [-3.49, -2.458, -14.727], [-0.653, -0.649, -14.153], [-7.65, 5.114, -13.773], [-6.376, -2.065, -13.736], [-4.136, 1.668, -13.767], [-0.777, 2.856, -13.489], [-7.751, 1.33, -13.54], [-3.623, 5.848, -13.493], [-6.198, 7.065, -12.38], [-2.042, 0.792, -12.158], [-8.844, -1.502, -11.864], [-2.09, 8.101, -11.769], [-5.93, 3.255, -11.578], [-9.434, 3.724, -11.467], [-5.879, 0.075, -11.366], [-6.953, -4.024, -11.221], [-2.903, 3.836, -11.203], [-2.993, -1.619, -11.103], [-4.173, 7.356, -9.073], [-8.35, 0.003, -9.066], [-4.177, -0.084, -8.998], [-6.235, 3.606, -8.961], [-10.381, 3.621, -8.966], [-6.243, -3.636, -8.808], [-2.134, 3.629, -8.771], [-2.075, 6.113, -8.079], [-6.17, 6.014, -8.093], [-8.314, 2.367, -8.078], [-4.216, 2.352, -8.055], [-8.358, -4.845, -8.043], [-6.354, -1.204, -8.052], [-1.985, -1.172, -7.962], [-8.341, -4.816, -5.5], [-2.085, 6.019, -5.5], [-6.256, -1.204, -5.5], [-8.341, 2.408, -5.5], [-2.085, -1.204, -5.5], [-4.17, 2.408, -5.5], [-6.256, 6.019, -5.5], [-6.256, -3.612, -4.666], [-8.341, 0.0, -4.666], [-4.17, 0.0, -4.666], [-6.256, 3.612, -4.666], [0.0, 0.0, -4.666], [-2.085, 3.612, -4.666], [-4.17, 7.223, -4.666], [-6.256, -3.612, -2.112], [-8.341, 0.0, -2.112], [-4.17, 0.0, -2.112], [-6.256, 3.612, -2.112], [0.0, 0.0, -2.112], [-2.085, 3.612, -2.112], [-4.17, 7.223, -2.112], [-8.341, -4.816, -1.277], [-2.085, 6.019, -1.277], [-6.256, -1.204, -1.277], [-8.341, 2.408, -1.277], [-2.085, -1.204, -1.277], [-4.17, 2.408, -1.277], [-6.256, 6.019, -1.277], [-8.341, -4.816, 1.277], [-2.085, 6.019, 1.277], [-6.256, -1.204, 1.277], [-8.341, 2.408, 1.277], [-2.085, -1.204, 1.277], [-4.17, 2.408, 1.277], [-6.256, 6.019, 1.277], [-6.256, -3.612, 2.112], [-8.341, 0.0, 2.112], [-4.17, 0.0, 2.112], [-6.256, 3.612, 2.112], [0.0, 0.0, 2.112], [-2.085, 3.612, 2.112], [-4.17, 7.223, 2.112], [-6.256, -3.612, 4.666], [-8.341, 0.0, 4.666], [-4.17, 0.0, 4.666], [-6.256, 3.612, 4.666], [0.0, 0.0, 4.666], [-2.085, 3.612, 4.666], [-4.17, 7.223, 4.666], [-8.341, -4.816, 5.5], [-2.085, 6.019, 5.5], [-6.256, -1.204, 5.5], [-8.341, 2.408, 5.5], [-2.085, -1.204, 5.5], [-4.17, 2.408, 5.5], [-6.256, 6.019, 5.5], [-6.143, 2.342, 7.45], [-4.52, 5.48, 7.574], [-8.041, 0.448, 7.771], [-5.456, -4.083, 8.293], [-4.051, 0.337, 7.942], [-1.378, 0.188, 7.883], [-3.251, 3.039, 8.211], [-5.936, -1.416, 8.147], [-8.474, -4.656, 8.288], [-1.58, 6.135, 8.282], [-9.777, 2.597, 8.661], [-4.596, 7.744, 8.972], [-6.666, 3.532, 9.58], [-1.36, 4.232, 10.367], [-9.147, 4.632, 10.306], [-2.35, 8.046, 10.452], [-4.202, -1.67, 10.544], [-5.402, 5.632, 10.705], [-4.743, 1.98, 10.787], [-3.182, 0.28, 12.23], [-9.368, -0.894, 12.164], [-3.73, 4.005, 12.194], [-8.595, -4.603, 12.22], [-10.082, 2.802, 12.301], [-4.56, 7.673, 12.339], [-5.998, -2.135, 12.41], [-7.363, 5.195, 12.481], [-6.682, 1.528, 12.49], [-8.073, -2.51, 14.101], [-2.431, 2.31, 14.008], [-8.779, 1.103, 14.103], [-5.238, -0.098, 14.154], [-1.749, -1.208, 14.151], [-5.868, 3.567, 14.178], [-3.135, 5.981, 14.09], [-4.532, -3.657, 14.261], [-7.332, -6.11, 14.234], [-10.1, 2.693, 17.17], [-4.53, 7.537, 17.156], [-9.395, -0.91, 17.114], [-7.335, 5.111, 17.203], [-3.818, 3.904, 17.087], [-8.741, -4.528, 17.127], [-6.641, 1.502, 17.198], [-3.159, 0.315, 17.124], [-5.952, -2.111, 17.179], [-1.759, -1.258, 20.005], [-4.542, -3.69, 20.064], [-3.143, 5.934, 20.006], [-7.326, -6.113, 20.076], [-5.935, 3.526, 20.003], [-2.475, 2.34, 20.041], [-8.7, 1.127, 20.056], [-5.242, -0.07, 20.061], [-8.016, -2.493, 20.04], [-1.118, 0.766, 22.954], [-3.769, -1.659, 22.846], [-2.441, 7.978, 22.978], [-6.682, -4.052, 22.92], [-5.16, 5.44, 22.836], [-1.703, 4.356, 22.967], [-8.027, 3.107, 23.023], [-4.532, 1.959, 22.947], [-7.355, -0.52, 23.054]]}}], "notes_on_the_results": {"notes": ["in cells 1 and 2 the two interfaces together are rich in the semiconductor's anions, as the search could choose among a face's endings and add atoms; a real contact with fewer to draw on could have another barrier", "at electron barriers under 0.18 eV the Fermi level is inside r²SCAN's own conduction band, whose electrons may hold the barrier up", "in all of its cells the two crystals have mixed, so the interface isn't abrupt: the barrier there is that of the mixed layer found, and not of the contact's own crystal and face, and the interface energy includes the heat of that reaction, as far as this thin cell and short search let it go", "the search could add or remove atoms at the chemical potentials given, as if from a reservoir, and the interface energy includes what that gained; had the two crystals been their only source, with pure elements left over, the same cells would give −3.30 J/m², or less if those elements reacted in turn", "the calculated gap is 0.2 to 0.4 eV narrower than the measured one"]}, "run_times": ["structure search with the learned potential PET-MAD, 2 runs (65 to 168 atoms): 356 to 658 s each on 16 vCPUs (Intel Xeon).", "r²SCAN relaxation in our DFT code, 2 runs (65 to 168 atoms): 143 to 1,153 s each on 16 vCPUs (AMD EPYC, Intel Xeon).", "r²SCAN single point in our DFT code (65 atoms): 210 s on 16 vCPUs (AMD EPYC).", "r²SCAN single point in our DFT code (168 atoms): 243 s on 60 vCPUs (AMD EPYC)."]}